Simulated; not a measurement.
{"formula": "HgZnS2", "space_group": "I-42d", "property": "dielectric response", "method": {"name": "r²SCAN perturbation theory, at 0 K", "program": "dft", "known_error": "In our tests against measurements, in r²SCAN, electronic permittivities of main-group and closed-shell compounds were typically 4% too high (65 crystals), and static ones under 20 were 4% off (85, mostly measured at room temperature)."}, "notes": ["In our tests on crystals that have gaps under 1.5 eV and no Pb or Bi, the electronic permittivity was up to 40% off.", "The indices and the reflectance, at normal incidence, hold well below the gap and above the vibrations, and the polarisability is by Clausius and Mossotti's relation. A single permittivity is a mean over directions, and the single index and the reflectance follow from the mean electronic permittivity. The principal indices are listed lowest first, and the birefringence is their spread.", "Tensors have x along a and y in the plane of a and b, and a Born tensor is that of the atom at its site's listed position, with a row for each direction of the field.", "The listed frequencies are harmonic, at Γ and transverse, with each degenerate set given once. Stability away from Γ wasn't calculated.", "The static permittivity is for a cell that keeps its shape, so it leaves out any part from a piezoelectric strain.", "The values leave out spin–orbit coupling."], "caution": "Some of these results are doubtful; see the notes after them.", "structure": {"cell": {"a": 5.684, "c": 11.142}, "sites": [["Hg", "4a", 0, 0, 0], ["Zn", "4b", 0, 0, 0.5], ["S", "8d", 0.2844, 0.25, 0.125]], "relaxed_in": "r²SCAN", "starting_structure": "a calculated one from the Alexandria database"}, "values": {"static_permittivity": 14.6, "electronic_permittivity": 7.03, "ionic_permittivity": 7.59, "refractive_index": 2.65, "principal_refractive_indices": [2.624, 2.666, 2.666], "birefringence": 0.042, "reflectance_below_the_gap": 0.205, "electronic_polarisability_Å3_per_formula_unit": 14.3, "static_permittivity_tensor": [[13.4, 0, 0], [0, 13.4, 0], [0, 0, 17.1]], "electronic_permittivity_tensor": [[7.11, 0, 0], [0, 7.11, 0], [0, 0, 6.89]], "born_charges_e": [{"site": "Hg", "mean": 2.62, "tensor": [[2.63, -0.22, 0], [0.22, 2.63, 0], [0, 0, 2.62]]}, {"site": "Zn", "mean": 2.1, "tensor": [[2.11, 0.23, 0], [-0.23, 2.11, 0], [0, 0, 2.08]]}, {"site": "S", "mean": -2.36, "tensor": [[-2.37, 0, 0], [0, -2.37, 0.08], [0, 0.01, -2.35]]}], "infrared_active_frequencies_cm-1": [36, 46, 83, 147, 212, 226, 265, 306, 316], "permittivity_that_each_adds": [0.28, 1.82, 0.78, 0.23, 1.48, 2.6, 0.22, 0.06, 0.11], "other_optical_frequencies_cm-1": [47, 169, 273, 282, 301, 310], "highest_polar_longitudinal_frequency_cm-1": 330}, "ground_state": {"method": "r²SCAN", "program": "dft", "energy_above_hull_meV_per_atom": 22, "magnetic_order": "none"}, "notes_on_the_results": {"notes": ["The k-mesh may be coarse for the vibrations. It wasn't refined further, since a small error in their forces would change the static permittivity by under 4%.", "The least direct gap is only 0.98 eV in r²SCAN, whose gaps are usually too narrow, so the electronic permittivity and the figures that grow with it may be too large. In our tests r²SCAN's ε∞ was 7% above measurement in GaAs, but 29% in Cu₂O, whose band edge has d states.", "Of the 7.59 that the ions add to the mean permittivity, 2.60 comes from the vibration at 226 cm⁻¹ (kinetic energy 72% S and 24% Zn), 1.82 from that at 46 cm⁻¹ (47% Zn, 35% Hg and 18% S) and 1.48 from that at 212 cm⁻¹ (77% S and 20% Zn). The lowest vibration that adds 0.1 or more is at 36 cm⁻¹ (88% Hg), and adds 0.28. The polar vibrations' mean frequency, weighted by what each adds and taken over inverse squares, is 77 cm⁻¹.", "The lowest optical vibration's kinetic energy is 88% Hg, and the highest one's 86% S and 14% Zn.", "The remaining notes are on the crystal's structure and ground state.", "Without spin–orbit coupling, a narrow gap in r²SCAN of a compound of Sb, Te, Hg or Tl can be too wide as well as too narrow."]}, "run_times": {"this_property": ["r²SCAN DFPT Γ-point phonons, permittivity and Born charges with their ground state (8 atoms, 147 k-points, 8×8×8 k-mesh for the density and further k-points of its own for the field's response): 47 s on 16 vCPUs (AMD EPYC)."]}}